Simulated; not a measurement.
{"material": "amorphous Si₅₈C₂₃H₁₉ at 2.174 g/cm³", "family": "covalent amorphous films", "design": {"base": "Si", "second": "H", "second_percent": 19, "third": "C", "third_percent": 23, "fourth": null, "fourth_percent": 0, "packing": 93}, "nominal_atomic_percent": {"C": 23.0, "H": 19.0, "Si": 58.0}, "method": "One cell of this glass, which learned potentials quenched from the melt and DFT then relaxed. One cell's values scatter about the glass's. Springs hindered gas molecules from forming while it was hot, and where there is Si they also hinder any O from bonding to C or H. The density is an input. So fast a quench leaves far more dangling bonds than a real film has, and the composition may really crystallise or unmix. VASP then calculated the cells in r²SCAN+rVV10 at one k-point, without spin. A cell counts as relaxed if no force is over 0.15 eV/Å. A learned potential proposes how the ions follow a strain or a field, and directions in which it slides are pinned. That can leave one cell's modulus a fifth too high. The moduli are Voigt's averages, an upper bound. Neighbours are counted within 0.4 Å of the sum of their covalent radii but not across four-membered rings, and their means are over the atoms other than hydrogen. The mean bond length averages each kind of bond's median, and leaves out bonds to hydrogen. The formation energy is from the elements' crystals and molecules, whose runs had their own cutoff and k-meshes, with no correction. The electrons' responses are plain r²SCAN's. The spectrum is of independent electrons on a finer mesh, with the empty bands raised by HSE06's shift. The index is at 633 nm, from ε∞ in a finite field, with that spectrum's dispersion. A defect's absorption can pull a cell's index below √ε∞.", "check_against_measurements": {"summary": "Against measurements on deposited films, at their measured densities, this method's mean error, and its root-mean-square error in a change, were: Young's modulus 15% high and 31% (9 cases, and 4 with no value); index 31% high and 76% (10 cases, and 7 with no value); dielectric constant κ 4% low and 23% (13 cases, and 1 with no value). Over amorphous materials of all sorts, they were 1% high and 2% for 50 bond lengths, and 1% high and 13% for 53 coordination numbers. The index did no better than predicting no change. No formation energy or thermal conductivity was compared.", "properties": {"Young's modulus": {"bar": "missed, with an error in a change of 31%, against a bar of 22% and 143% for predicting no change", "least_change_taken_as_resolved": "37%"}, "dielectric constant κ": {"bar": "missed, with an error in a change of 23%, against a bar of 15% and 40% for predicting no change", "least_change_taken_as_resolved": "27%"}, "mean bond length": {"bar": "missed, with an error in a change of 2.7% among films, against a bar of 2% and 22% for predicting no change", "least_change_taken_as_resolved": "4%"}, "mean coordination number": {"bar": "missed, with an error in a change of 13% (15% among films), against a bar of 10% and 69% for predicting no change", "least_change_taken_as_resolved": "17%"}}, "failed": {"refractive index": "an error in a change of 76%, against a bar of 3.5% and 18% for predicting no change"}}, "atoms_in_the_cell": {"C": 27, "H": 22, "Si": 68}, "density_g_per_cm3": 2.174, "youngs_modulus_gpa": 99.741, "mean_coordination": 3.811, "mean_bond_length_angstrom": 2.156, "formation_energy_ev_per_atom": 0.257, "pressure_gpa": -1.029, "bulk_modulus_gpa": 65.296, "shear_modulus_gpa": 40.043, "failures": [], "structure_from_the_learned_potential": {"cubic_cell_side_angstrom": 11.989, "positions_angstrom": {"C": [[4.777, 8.095, 10.221], [1.17, 9.576, 9.06], [10.691, 7.285, 0.116], [2.097, 5.697, 7.757], [5.359, 1.529, 8.888], [3.176, 2.488, 10.319], [1.102, 10.775, 5.614], [5.396, 0.06, 2.431], [3.805, 7.692, 11.091], [6.187, 0.911, 1.404], [7.765, 9.994, 1.315], [3.103, 0.284, 1.241], [0.259, 1.536, 5.701], [5.706, 0.956, 0.113], [11.888, 6.611, 11.471], [0.596, 0.039, 10.911], [4.389, 3.263, 10.761], [2.294, 6.867, 8.08], [10.312, 3.174, 0.329], [3.243, 0.93, 5.822], [4.834, 10.094, 0.309], [3.39, 6.274, 11.258], [1.812, 0.651, 8.425], [1.882, 2.783, 10.543], [3.641, 11.361, 10.189], [3.863, 0.369, 2.381], [1.648, 9.872, 0.688]], "H": [[10.966, 2.407, 0.741], [0.596, 6.28, 0.254], [7.189, 2.776, 10.54], [7.799, 8.955, 0.961], [4.576, 4.037, 10.005], [10.743, 10.343, 0.11], [3.937, 5.629, 10.579], [10.917, 4.036, 0.053], [8.045, 10.623, 0.468], [10.224, 6.657, 0.876], [4.254, 3.77, 11.708], [2.327, 6.147, 11.048], [9.916, 7.533, 11.378], [0.966, 9.389, 11.969], [9.857, 2.777, 11.411], [1.583, 3.636, 11.153], [11.607, 5.738, 10.878], [0.433, 7.288, 10.798], [0.602, 4.388, 1.844], [4.416, 2.712, 1.42], [8.383, 0.839, 11.574], [10.98, 8.213, 0.604]], "Si": [[9.038, 1.206, 8.363], [5.11, 5.709, 5.314], [4.005, 9.035, 5.11], [10.936, 11.047, 10.793], [11.893, 0.46, 2.46], [1.568, 0.422, 6.55], [6.798, 2.249, 4.439], [0.874, 1.979, 3.913], [5.872, 2.116, 10.64], [11.762, 7.615, 4.99], [5.878, 8.848, 3.703], [7.094, 10.636, 9.49], [8.937, 3.678, 1.499], [8.69, 5.959, 4.892], [9.635, 2.904, 5.451], [4.24, 11.803, 11.893], [3.368, 8.991, 0.505], [4.668, 11.702, 6.146], [11.737, 10.928, 4.305], [9.615, 0.466, 2.934], [2.365, 8.7, 8.038], [5.906, 5.668, 1.821], [10.03, 11.279, 7.321], [5.397, 2.995, 7.665], [3.567, 1.004, 9.225], [2.885, 0.744, 3.963], [3.244, 6.875, 4.567], [10.768, 2.798, 8.802], [5.063, 9.958, 10.423], [4.319, 3.929, 2.228], [4.503, 9.556, 7.331], [6.071, 0.06, 4.254], [9.784, 7.659, 6.13], [7.622, 2.469, 6.712], [7.5, 10.237, 4.569], [10.539, 0.644, 5.41], [3.566, 2.756, 6.184], [2.34, 10.444, 4.151], [8.968, 10.217, 2.766], [6.639, 6.626, 3.834], [7.652, 5.282, 0.439], [6.264, 0.223, 7.888], [5.843, 5.385, 7.541], [1.687, 4.341, 6.603], [1.215, 9.188, 2.387], [8.557, 9.622, 6.495], [0.697, 1.584, 9.749], [7.583, 5.58, 10.265], [1.211, 5.748, 4.777], [7.701, 1.822, 2.269], [9.928, 7.563, 8.474], [5.921, 10.209, 1.771], [7.74, 8.621, 8.461], [2.9, 7.568, 2.373], [4.833, 3.586, 4.44], [9.471, 5.13, 8.885], [3.645, 5.861, 1.119], [11.02, 8.991, 3.23], [11.684, 3.064, 6.684], [0.299, 4.208, 3.292], [6.052, 7.099, 9.187], [8.806, 0.054, 10.381], [11.347, 9.597, 8.948], [1.803, 11.152, 9.672], [1.341, 11.758, 0.683], [1.276, 9.029, 6.045], [8.104, 4.861, 6.942], [9.905, 4.327, 3.589]]}}, "structure_relaxed_by_dft": {"cubic_cell_side_angstrom": 11.989, "positions_angstrom": {"C": [[4.776, 8.11, 10.223], [1.151, 9.534, 9.116], [10.845, 7.144, 0.096], [2.129, 5.703, 7.76], [5.321, 1.529, 8.888], [3.122, 2.488, 10.3], [1.066, 10.776, 5.588], [5.357, 0.078, 2.418], [3.813, 7.692, 11.101], [6.168, 0.895, 1.376], [7.752, 10.016, 1.319], [3.053, 0.314, 1.227], [0.209, 1.533, 5.698], [5.684, 0.946, 0.084], [0.152, 6.619, 11.5], [0.541, 0.032, 10.91], [4.328, 3.254, 10.764], [2.365, 6.876, 8.067], [10.334, 3.181, 0.311], [3.202, 0.938, 5.811], [4.814, 10.098, 0.302], [3.482, 6.246, 11.26], [1.771, 0.634, 8.425], [1.827, 2.785, 10.525], [3.609, 11.356, 10.185], [3.832, 0.383, 2.363], [1.621, 9.865, 0.666]], "H": [[11.002, 2.417, 0.722], [0.88, 6.45, 0.311], [7.136, 2.815, 10.506], [7.794, 8.981, 0.939], [4.54, 4.024, 10.005], [10.691, 10.338, 0.139], [4.149, 5.658, 10.633], [10.929, 4.053, 0.027], [8.042, 10.667, 0.486], [10.47, 6.496, 0.897], [4.158, 3.769, 11.705], [2.456, 6.011, 10.958], [10.05, 7.219, 11.338], [0.941, 9.394, 11.929], [9.865, 2.778, 11.397], [1.525, 3.632, 11.148], [0.011, 5.67, 10.969], [0.589, 7.323, 10.782], [0.596, 4.396, 1.842], [4.525, 2.674, 1.435], [8.356, 0.862, 11.589], [10.979, 8.142, 0.522]], "Si": [[8.981, 1.193, 8.333], [5.111, 5.713, 5.317], [3.994, 9.032, 5.123], [10.881, 11.03, 10.808], [11.843, 0.444, 2.446], [1.521, 0.411, 6.547], [6.771, 2.257, 4.393], [0.841, 1.961, 3.9], [5.832, 2.125, 10.64], [11.761, 7.617, 4.963], [5.836, 8.84, 3.691], [7.087, 10.637, 9.504], [8.951, 3.677, 1.49], [8.7, 5.991, 4.93], [9.663, 2.885, 5.465], [4.197, 11.803, 11.899], [3.344, 8.991, 0.508], [4.661, 11.757, 6.162], [11.688, 10.93, 4.282], [9.568, 0.473, 2.991], [2.343, 8.718, 8.021], [5.921, 5.662, 1.844], [9.999, 11.256, 7.327], [5.344, 2.984, 7.628], [3.519, 0.993, 9.21], [2.841, 0.697, 3.949], [3.243, 6.874, 4.567], [10.717, 2.798, 8.765], [5.03, 9.983, 10.404], [4.37, 3.903, 2.216], [4.493, 9.611, 7.348], [6.039, 0.069, 4.257], [9.81, 7.695, 6.151], [7.57, 2.574, 6.622], [7.453, 10.228, 4.569], [10.486, 0.571, 5.395], [3.51, 2.777, 6.172], [2.322, 10.402, 4.127], [8.941, 10.208, 2.788], [6.647, 6.636, 3.855], [7.693, 5.335, 0.485], [6.275, 0.252, 7.918], [5.788, 5.386, 7.561], [1.676, 4.358, 6.605], [1.19, 9.143, 2.356], [8.506, 9.621, 6.5], [0.644, 1.57, 9.745], [7.603, 5.625, 10.317], [1.206, 5.746, 4.759], [7.688, 1.815, 2.231], [9.92, 7.586, 8.498], [5.907, 10.221, 1.755], [7.715, 8.625, 8.474], [2.911, 7.554, 2.371], [4.81, 3.593, 4.444], [9.462, 5.138, 8.899], [3.686, 5.84, 1.127], [10.996, 8.994, 3.205], [11.689, 3.092, 6.675], [0.288, 4.192, 3.288], [6.049, 7.102, 9.192], [8.778, 0.085, 10.384], [11.323, 9.587, 8.98], [1.767, 11.13, 9.688], [1.298, 11.76, 0.683], [1.211, 9.042, 6.065], [8.072, 4.903, 6.964], [9.888, 4.313, 3.607]]}}, "run_times": ["melt and quenches on learned NEPs in LAMMPS, and an anneal on PET-MAD-S 1.6, 6 runs (114 to 117 atoms): 2,582 to 5,402 s each on 4 vCPUs (AMD EPYC, Intel Xeon).", "r²SCAN+rVV10 relaxation in VASP, 5 runs (114 to 117 atoms): 644 to 1,085 s each on 16 vCPUs (AMD EPYC, Intel Xeon).", "r²SCAN response to a field in VASP (117 atoms): 1,121 s on 16 vCPUs (Intel Xeon).", "r²SCAN+rVV10 force constants in VASP (117 atoms): 799 s on 16 vCPUs (AMD EPYC).", "r²SCAN+rVV10 elastic constants in VASP, 5 runs (114 to 117 atoms): 796 to 1,400 s each on 16 vCPUs (AMD EPYC).", "HSE06 levels in VASP, 3 runs (114 to 117 atoms): 106 to 704 s each on 16 vCPUs (AMD EPYC, Intel Xeon).", "r²SCAN optical spectrum in VASP, 3 runs (114 to 117 atoms): 418 to 550 s each on 16 vCPUs (AMD EPYC).", "r²SCAN response to a field in VASP, with no result, 2 runs: 89 to 160 s each on 16 vCPUs (AMD EPYC)."]}